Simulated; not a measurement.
{"formula": "Ba2ZnWO6", "space_group": "Fm-3m", "property": "relaxed structure and ground state", "method": {"name": "r²SCAN+D4", "program": "dft", "in_general": "The crystal is relaxed with density functional theory in a plane-wave PAW code, using r²SCAN+D4, with spin. That is r²SCAN, a meta-GGA functional, with the D4 correction for dispersion forces. DFT starts from a learned potential's guess (PET-MAD or PET-OMat) where that lies near the starting structure, and from the starting structure too where the guess goes far. A few collinear magnetic orders are tried wherever a moment survives, and the relaxation keeps the starting symmetry unless such an order lowers it. All this is at 0 K, for perfectly ordered crystals, without zero-point energy, spin–orbit coupling or a Hubbard U. D4 adds an attraction between pairs of atoms, whose strength goes by their elements, their numbers of neighbours and their estimated charges, and a term for triples. For many elements the pairs' strength can change abruptly with the number of neighbours, which put steps of up to 40 meV per atom in the energies of their measured crystals as we scaled the cells. Such steps turned up with Be, Na, Mg, K, Ca, Cr, Mn, Fe, Co, Ni, Rb, Sr, Tc, Ru, Pd, In, Sn, Cs, Ba, Eu, Re, Os, Tl and Pb, though seldom with some of them. Smaller ones, of up to about 7 meV per atom, also turned up with some of the other elements, most often Mo and W."}, "notes": ["The dispersion term of r²SCAN+D4 can change abruptly with an atom's number of neighbours. As we scaled measured crystals' cells, this put steps of up to 10 meV per atom in the energies of some with Ba. We didn't check this crystal or its elements' references for such a step. One could make its cell and energy wrong."], "structure": {"cell": {"a": 8.107}, "sites": [["Ba", "8c", 0.25, 0.25, 0.25], ["Zn", "4a", 0, 0, 0], ["W", "4b", 0.5, 0.5, 0.5], ["O", "24e", 0.2625, 0, 0]], "relaxed_in": "r²SCAN+D4", "starting_structure": "a calculated one from the Materials Project", "before_relaxation": {"space_group": "Fm-3m", "cell": {"a": 8.261}, "sites": [["Ba", "8c", 0.25, 0.25, 0.25], ["Zn", "4a", 0, 0, 0], ["W", "4b", 0.5, 0.5, 0.5], ["O", "24e", 0.2623, 0, 0]]}}, "values": {"volume_Å3_per_atom": 13.32, "density_g_per_cm3": 7.73, "formation_energy_eV_per_atom": -2.748, "band_gap_eV": 3.42, "least_direct_gap_eV": 3.55, "magnetic_order": "none"}, "notes_on_the_results": {"notes": ["Relaxed Ba₂ZnWO₆: space group Fm-3m, 10 atoms in the primitive cell, 13.32 Å³ per atom, 7.73 g/cm³", "Neighbours: Ba has 12 O at 2.87 Å [BaO₁₂ cuboctahedron]. Zn has 6 O at 2.13 Å [ZnO₆ octahedron]. W has 6 O at 1.93 Å [WO₆ octahedron]. O has 1 W at 1.93 Å, 1 Zn at 2.13 Å (W–O–Zn 180°) and 4 Ba at 2.87 Å. The shortest Ba–Zn distance is 3.51 Å and Ba–W 3.51 Å.", "Formation energy: −2.748 eV per atom, from bcc Ba (space group Im-3m), hcp Zn (space group P6_3/mmc), bcc W (space group Im-3m) and O₂ molecules.", "Magnetism: no moments survive from a start with parallel spins.", "Band gap (r²SCAN+D4): 3.42 eV, indirect, from a point near k = (0.44, 0.44, 0.04) to X. The least direct gap is 3.55 eV, at X. Here k is in the reciprocal axes of the conventional cell."]}, "run_times": {"this_calculation": ["r²SCAN+D4 single point, 2 runs (10 atoms): 3 s (7×7×7 k-mesh) and 9 s (4×4×4 k-mesh, spin-polarised) on 4 vCPUs.", "r²SCAN+D4 relaxation (10 atoms, 4×4×4 k-mesh, 4 steps): 7 s on 4 vCPUs (AMD EPYC).", "r²SCAN+D4 single point with band energies, 3 runs (10 atoms, 4×4×4 k-mesh): from 4 s (bands at 34 k-points) to 5 s (bands at 21 k-points) on 4 vCPUs, summing to 13 s.", "Together these used 2.1 vCPU-minutes."]}}